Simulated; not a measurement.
{"formula": "LaGaSe2", "space_group": "P2_1/m", "property": "relaxed structure and formation energy", "method": {"name": "r²SCAN+rVV10", "program": "dft"}, "notes": ["A learned potential took the relaxation's first steps, and DFT finished it. No distortion of lower symmetry was looked for, except any that an order of spins or orbitals brings, so the crystal may be unstable against one.", "The hull is built from a list of measured and predicted phases of these elements, in the same method. Most of those were relaxed by a learned potential and then loosely by DFT, which in a few left the potential's cell as it was.", "A label such as Se1 counts that element's sites, in the structure's order.", "The formation energy is relative to double hcp La, α-Ga and trigonal Se."], "caution": "Some of these results are doubtful; see the notes after them.", "values": {"formation_energy_eV_per_atom": -1.586, "energy_above_hull_meV_per_atom": 56, "cohesive_energy_eV_per_atom": 4.75, "band_gap_eV": 0.29, "gap_is_direct": false, "least_direct_gap_eV": 1.0, "density_g_per_cm3": 6.18, "volume_Å3_per_atom": 24.63, "magnetic_order": "none", "dimensions_of_bonding": 3, "is_polar": false, "nearest_neighbours_Å": {"Ga–Se": 2.52, "La–Se": 3.06}, "neighbours": {"La": "7 Se at 3.06 to 3.22 Å and 2 Ga at 3.19 Å", "Ga": "5 Se (1 at 2.52, 2 at 2.71 and 2 at 3.29 Å) and 2 La at 3.19 Å [1 more Se at 3.49 Å]", "Se1": "5 La (2 at 3.06, 2 at 3.08 and 1 at 3.09 Å)", "Se2": "5 Ga (1 at 2.52, 2 at 2.71 and 2 at 3.29 Å) and 2 La at 3.15 and 3.22 Å"}, "shortest_distances_of_other_pairs_Å": {"Ga–Ga": 3.61}, "lowest_mixture_of_other_formulas": [{"formula": "La2Se3", "space_group": "Pnma", "share_of_atoms": 0.625, "formation_energy_eV_per_atom": -2.356, "structure_is_by_analogy": true}, {"formula": "GaSe", "space_group": "R3m", "share_of_atoms": 0.25, "formation_energy_eV_per_atom": -0.676, "structure_is_from": "the Materials Project"}, {"formula": "Ga", "share_of_atoms": 0.125}], "energy_above_that_mixture_meV_per_atom": 56}, "structure": {"cell": {"a": 4.208, "b": 4.232, "c": 11.067, "beta": 91.22}, "sites": [["La", "2e", 0.2394, 0.25, 0.3275], ["Ga", "2e", 0.6615, 0.25, 0.8846], ["Se", "2e", 0.2542, 0.25, 0.6067], ["Se", "2e", 0.7407, 0.25, 0.1114]], "relaxed_in": "r²SCAN+rVV10", "before_relaxation": {"source": "a calculated one from the Alexandria database", "space_group": "P2_1/m", "cell": {"a": 4.195, "b": 4.303, "c": 11.141, "beta": 91.1}, "sites": [["La", "2e", 0.2412, 0.25, 0.3289], ["Ga", "2e", 0.6853, 0.25, 0.8849], ["Se", "2e", 0.2539, 0.25, 0.6074], ["Se", "2e", 0.742, 0.25, 0.1148]]}}, "notes_on_the_results": {"notes": ["With a gap as narrow as this crystal's, r²SCAN+rVV10 can put the wrong valley lowest, as it does in Ge.", "Through its 7 Se, La shares faces with 2 La, edges with 6 La and 2 Ga, and corners with 4 La and 6 Ga. Through its 5 Se, Ga shares edges with 2 La and 8 Ga, and corners with 6 La and 4 Ga (Ga–Se–Ga 169°).", "Another structure of this formula, one from Alexandria in space group Pm, lies 28 meV per atom below the crystal. That structure has a formation energy of −1.614 eV per atom and 24.6 Å³ per atom, and is listed with 4 atoms in its primitive cell. On its own mesh of k-points, that structure's gap is 0.9 eV in r²SCAN+rVV10 (a full calculation, which looks between those k-points, may find it up to 1 eV narrower, or closed).", "No moments survive from a start with parallel spins.", "The band gap is indirect, from a point near k = (0, 0.4, 0.5) to the zone-boundary point k = (0, 0, 0.5). The least direct gap lies at the zone-boundary point k = (0, 0, 0.5). Here k is in the reciprocal axes of the conventional cell.", "In r²SCAN+rVV10, a gap as narrow as this crystal's is often half the real one, or less."], "on_the_method": {"known_error": "On compounds with a large volume per atom in our tests, it missed measured formation enthalpies by 0.06 eV per atom and volumes by 1.7% on average. Its competing phases and elements may have used any of our builds. Put on one zero, their energies agreed within 0.13 meV per atom in nine of ten, but about one magnetic run in fifty ended in another state."}}, "run_times": {"relaxation_and_ground_state": ["The learned potential PET-MAD, first guess at the structure, which DFT may not use (8 atoms): 12 s on 4 vCPUs (AMD EPYC).", "r²SCAN+rVV10 single point, 4 runs (8 atoms): from 7 s (60 k-points, light settings) to 13 s (50 k-points, spin-polarised) on 4 vCPUs (AMD EPYC), summing to 38 s.", "r²SCAN+rVV10 single point (8 atoms, 256 k-points): 18 s on 16 vCPUs (Intel Xeon).", "r²SCAN+rVV10 relaxation (8 atoms, 100 k-points, 7 steps): 11 s on 16 vCPUs (Intel Xeon).", "r²SCAN+rVV10 single point with band energies, 2 runs (8 atoms, 120 k-points): 7 s (bands at 69 k-points) and 9 s (bands at 196 k-points) on 16 vCPUs (AMD EPYC).", "r²SCAN+rVV10 single point with band energies (8 atoms, 120 k-points, bands at 9 k-points): 7 s on 4 vCPUs (AMD EPYC).", "Together these used 16 vCPU-minutes."]}}